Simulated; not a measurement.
{"step": "Ta(CH3O)3* → Ta(CH3O)2* + CH3O*", "face": "TaSi₂(10-12)", "about": "Part of a network of reactions for the thermal atomic layer deposition of TaSi2 on itself. The slab was cut from the crystal at rev-vdW-DF2's lattice (a = 4.800, c = 6.586 Å), and is 7.6 Å thick, with its lowest 52% of atoms held and Si outermost. In rev-vdW-DF2 it had the lowest surface energy of 24 endings of 6 low-index faces that aren't polar, each in its smallest cell, at chemical potentials midway between those of the film's equilibria with its two neighbouring solids. In rev-vdW-DF2's tests of this slab with Cl, CO and an adatom, a finer k-mesh than the energies' moved an energy of adsorption by up to 0.009 eV (0.6%), a wider cell (where the site was the same) by 0.01 eV (0.7%), and more held layers by 0.06 eV (3.8%), where the percentages are of those energies' mean size.", "method": "Plane-wave PAW DFT in our DFT code. rev-vdW-DF2 made the structures and vibrations, from starts that learned potentials proposed, and r²SCAN+rVV10, optB88-vdW and RPBE are single points on those structures. optB88-vdW is close kin to rev-vdW-DF2, so their agreement shows little, and RPBE has no dispersion, so it binds large fragments too weakly. A star marks what is adsorbed. Each fragment is alone in its cell on a clean face, where a film that grows is crowded and rough. Energies are electronic, with no zero-point energy unless they say so. The slab is Ta27Si60, with its lowest 45 atoms held, in a cell of 1.53 nm² by 25 Å, with a dipole correction. Its k-mesh is 2×2 shifted for structures and 3×3 shifted for energies, which are extrapolated from a Gaussian smearing of 0.2 eV. Each energy had a search for lower electronic states. rev-vdW-DF2's also tested for a magnet, and the other methods have spin only where it found one. Wavenumbers are with the slab held still, so by the reduced mass the stretch of a bond to one of its atoms is too low, by up to about half where that atom is much the lighter. Reactants and products are each at their lowest found, and apart, from runs that aren't among those timed here. Atoms count as bonded within 1.22 times the sum of their covalent radii plus 0.1 Å, and hollows of different stacking aren't told apart.", "search": "The learned potential PET-MAD began 18 scans and 40 guesses with the bonds half made, and refined the lowest, which it also tried at 24 other places. Another learned potential climbed from 32 copies of the lowest tops. DFT tried 1 of the lowest paths, and a lower one may exist. Moves between sites and conformers are taken to be faster than the step. One calculator jumped between all these structures, which is the likely cause of any warning on its trajectory's energy.", "known_errors": ["Against 15 barriers of small molecules on Ru, Rh, Ir and NiAl, derived from measurements (three are those of functionals that match molecular beams, one of them RPBE), the mean absolute error was 0.41 eV (46% of the mean size) in rev-vdW-DF2, 0.50 (55%) in r²SCAN+rVV10, 0.35 (39%) in optB88-vdW and 0.16 (18%) in RPBE. On average rev-vdW-DF2 put the 7 from the gas 0.56 eV (77%) too low, the 5 splittings on the surface 0.29 eV (31%) too low and the 3 recombinations 0.28 eV (22%) too high. In rev-vdW-DF2, 29 differences between them of over 0.2 eV (0.87 on average) were 58% off, and 86% had the right sign. So rev-vdW-DF2 missed our pass mark (0.2 eV and 25%, with differences under 50% off and 85% right in sign). RPBE met it. Trends between faces are barely tested. No measured case had a halogen, a precursor or a large ligand, or was on Mo or a silicide.", "In all 26 whole reactions that were checked against tabulated enthalpies (of metal halides, carbonyls and RuO₄), all four methods put the way from the gaseous precursor to the film too far uphill, by a mean 1.6 to 1.9 eV a molecule (47% to 57% of the mean size). Their spread doesn't show this error, and how it's shared among the steps is unknown.", "A random 162 steps were searched again on PET-MAD alone, about three times as hard and from another seed. In rev-vdW-DF2 its top was over 0.1 eV lower (about 14% of a typical barrier) in 24, and that much higher in 11. Only 10 of the lower ones were converged saddles that lead to the products, and those were at most 0.5 eV lower.", "As a test of the program alone, VASP made r²SCAN+rVV10 single points on the same structures for 1099 steps of smaller fragments without spin. Its barriers differed from our DFT code's by a mean 0.004 eV (0.6% of their mean size), and by at most 0.03."], "outcome": "On the lowest proposed path DFT couldn't converge this step's saddle, so the barrier is only an estimate, which may be too high or too low. The top is no stationary point: DFT relaxed it with its reacting coordinates held where PET-MAD's path was highest, and with springs on any other bond within the adsorbate that was about to part. ", "reaction_energy_eV": {"rev-vdW-DF2": -0.31, "r²SCAN+rVV10": -0.33, "optB88-vdW": -0.24, "RPBE": -0.54, "range": "0.30 eV, 85% of their mean size (0.09 eV without RPBE)", "signs": "agree"}, "in_rev-vdW-DF2": {"apart": {"Ta(CH3O)3*": "Ta to 4 Si and 2 Ta; O to 1 Ta (×2)", "Ta(CH3O)2*": "Ta to 5 Si and 2 Ta; O to 1 Si", "CH3O*": "O to 1 Si and 1 Ta"}, "at_the_top": {"bonds_to_the_slab_Å": {"Ta1–Si(s)": [2.54, 2.58, 2.71], "Ta1–Ta(s)": [2.97, 3.03, 3.28], "O6–Si(s)": [2.08], "O6–Ta(s)": [2.19], "O16–Ta(s)": [2.16]}, "own_bonds_Å": {"Ta1–O6": 2.6, "C2–O6": 1.45, "Ta1–O11": 1.9, "C7–O11": 1.41, "Ta1–O16": 2.02, "C12–O16": 1.42}, "bader_charge_e": -0.2, "bader_charges_e": {"Ta1": 1.67, "C2": 0.44, "O6": -1.21, "C7": 0.53, "O11": -1.12, "C12": 0.48, "O16": -1.19}, "work_function_eV": {"clean": 4.94, "with_it": 3.99}, "d_band_centre_of_the_bonded_atoms_when_clean_eV": 0.61, "largest_move_of_a_slab_atom_Å": 1.18, "wavenumbers_cm-1": "103i 36 49 59 85 96 102 117 125 138 153 166 181 195 207 245 257 310 345 457 485 934 1016 1101 1114 1122 1127 1129 1138 1145 1399 1408 1420 1421 1423 1427 1427 1434 1438 2890 2895 2924 2956 2963 2980 3001 3003 3007", "structure_Å": "Ta1 0.00 0.00 0.67; C2 3.06 -0.47 2.47; H3 2.56 -1.43 2.69; H4 2.85 0.25 3.27; H5 4.14 -0.63 2.37; O6 2.53 0.06 1.23; C7 -0.60 -1.21 3.56; H8 -1.67 -1.05 3.76; H9 -0.44 -2.26 3.26; H10 -0.02 -1.01 4.48; O11 -0.17 -0.35 2.53; C12 0.58 2.80 1.96; H13 0.06 2.33 2.81; H14 0.13 3.78 1.74; H15 1.65 2.93 2.19; O16 0.44 1.97 0.81; Si(s) 0.31 -0.51 -1.97; Ta(s) 1.25 1.95 -1.19; Ta(s) -2.04 -1.72 -1.24; Ta(s) 2.51 -1.02 -0.68; Si(s) -2.37 0.61 -0.15; Si(s) 0.20 -2.46 0.07; Si(s) 3.47 1.50 0.07"}}, "doubts": ["Some of these results are doubtful; see the notes after them."], "notes_on_the_results": {"doubts": ["Ta(CH3O)3* moves an atom of the slab by 0.99 Å, so it doesn't simply lie on the face as that was cut.", "The top moves an atom of the slab by 1.18 Å, so it doesn't simply lie on the face as that was cut."]}, "run_times": ["a search for a fragment's poses with the learned potential PET-MAD (103 atoms): 912 s on 16 vCPUs (Intel Xeon).", "a search for a step's saddles with the learned potential PET-MAD (103 atoms): 1,248 s on 16 vCPUs (Intel Xeon).", "rev-vdW-DF2 search for a saddle and its ends in our DFT code, with the learned potential PET-MAD choosing the steps, 2 runs (103 atoms): 852 to 1,159 s each on 16 vCPUs (AMD EPYC).", "rev-vdW-DF2 relaxation of a slab in our DFT code (87 atoms): 36 s on 16 vCPUs (AMD EPYC).", "rev-vdW-DF2 single point on a slab in our DFT code, with a search for lower electronic states, 3 runs (87 to 103 atoms): 24 to 388 s each on 16 vCPUs (AMD EPYC).", "r²SCAN+rVV10 single point on a slab in our DFT code, with a search for lower electronic states, 2 runs (87 to 103 atoms): 135 to 541 s each on 16 vCPUs (AMD EPYC, Intel Xeon).", "optB88-vdW single point on a slab in our DFT code, with a search for lower electronic states, 2 runs (87 to 103 atoms): 43 to 71 s each on 16 vCPUs (AMD EPYC).", "RPBE single point on a slab in our DFT code, with a search for lower electronic states, 2 runs (87 to 103 atoms): 48 to 63 s each on 16 vCPUs (AMD EPYC).", "searches for saddles and their ends with a learned potential, and not DFT (103 atoms): 37 s on one shared H100.", "rev-vdW-DF2 force constants of an adsorbate by finite differences in our DFT code, 3 runs (103 atoms): 717 to 994 s each on 16 vCPUs (AMD EPYC, Intel Xeon)."]}